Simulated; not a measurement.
{"material": "amorphous Si₆₁Ti₁₈P₁₄Zr₇ oxide", "nominal_atomic_percent": {"O": 67.43, "P": 4.56, "Si": 19.87, "Ti": 5.86, "Zr": 2.28}, "how_its_cells_were_made": "The learned potential PET-MAD-S 1.6 cooled 6 melts of about 99 atoms (starting temperature 3600 to 4200 K) at 79 to 92 K/ps, with its pressure corrected to DFT's, to 45% of their starting temperature, and then to 300 K in a few ps. VASP, in r²SCAN+rVV10 without spin, then relaxed each glass's atoms and volume at 0 K. Springs kept the hot anions from pairing. So fast a quench leaves more disorder than a real glass has, and the composition may really crystallise or unmix.", "cell": "Number 5 of 6. One cell's values scatter about the glass's.", "atoms_in_the_cell": {"O": 68, "P": 4, "Si": 20, "Ti": 6, "Zr": 3}, "structure": {"method": "A learned potential's quench, last relaxed in r²SCAN+rVV10 by our DFT code.", "cubic_cell_side_angstrom": 11.308, "positions_angstrom": {"O": [[7.47, 2.81, 1.09], [9.02, 2.04, 3.13], [2.53, 7.48, 10.4], [1.76, 1.35, 5.55], [0.13, 8.14, 9.64], [4.07, 5.45, 10.64], [7.02, 10.53, 10.24], [10.13, 2.67, 8.89], [7.55, 9.43, 7.82], [7.37, 8.34, 0.33], [3.88, 5.06, 3.55], [5.9, 10.14, 1.33], [6.3, 8.87, 3.69], [2.86, 9.34, 5.63], [10.78, 1.38, 6.76], [3.85, 9.93, 10.82], [8.25, 0.4, 5.63], [1.46, 6.27, 3.56], [2.72, 6.4, 1.49], [3.76, 3.09, 5.17], [0.3, 8.73, 5.96], [3.1, 3.39, 9.58], [10.14, 2.56, 0.8], [8.41, 9.47, 2.49], [4.01, 1.7, 7.93], [7.39, 5.45, 10.42], [8.68, 8.56, 4.74], [0.28, 7.89, 0.94], [1.35, 2.37, 1.58], [3.69, 7.67, 3.71], [2.9, 1.42, 3.33], [9.91, 5.32, 9.56], [1.15, 10.12, 11.04], [8.79, 2.74, 6.71], [5.81, 8.3, 9.39], [0.69, 3.58, 10.55], [3.84, 2.47, 1.24], [1.5, 9.14, 3.41], [11.02, 3.96, 7.08], [7.82, 4.88, 7.86], [8.92, 5.04, 4.12], [5.8, 4.72, 5.38], [2.66, 0.79, 10.06], [1.47, 1.96, 8.12], [8.8, 5.55, 1.55], [5.08, 4.63, 8.35], [7.71, 7.04, 2.99], [4.28, 0.58, 5.61], [8.56, 0.41, 1.25], [4.89, 7.55, 0.54], [5.75, 5.08, 1.49], [4.07, 10.16, 3.35], [6.28, 7.05, 7.14], [1.18, 5.83, 8.78], [5.56, 3.08, 3.2], [5.48, 3.26, 10.71], [0.22, 4.75, 1.49], [7.99, 0.7, 8.24], [10.26, 6.95, 3.04], [10.41, 10.68, 3.9], [8.29, 7.26, 8.84], [2.64, 0.24, 1.26], [9.84, 9.61, 11.21], [5.59, 11.03, 7.92], [6.53, 0.13, 3.47], [2.08, 8.24, 7.89], [1.32, 10.73, 7.31], [6.3, 1.93, 6.64]], "P": [[9.0, 5.96, 3.01], [10.19, 2.71, 7.38], [2.73, 1.68, 1.83], [7.78, 8.52, 3.55]], "Si": [[3.0, 9.12, 4.02], [7.83, 1.41, 6.77], [0.02, 8.95, 11.03], [7.05, 10.75, 8.6], [8.38, 5.68, 9.16], [3.04, 6.32, 3.15], [2.57, 10.87, 11.07], [3.55, 6.73, 0.08], [3.21, 1.61, 4.92], [6.96, 7.99, 8.27], [4.84, 3.98, 4.31], [5.05, 0.94, 7.0], [8.8, 2.03, 1.53], [1.64, 9.24, 6.71], [5.63, 10.25, 2.92], [2.83, 1.95, 8.98], [4.51, 4.15, 9.81], [1.04, 0.96, 6.93], [1.48, 7.37, 9.13], [0.25, 3.29, 0.74]], "Ti": [[6.21, 5.22, 7.08], [5.5, 9.16, 11.0], [0.02, 4.39, 9.03], [8.18, 10.03, 0.48], [0.56, 6.41, 1.98], [5.73, 3.29, 1.3]], "Zr": [[7.01, 6.36, 0.75], [8.57, 0.23, 3.71], [10.93, 8.89, 4.15]]}}, "density": {"method": "The volume that VASP's r²SCAN+rVV10 gave after the learned potential's quench.", "known_error": "It was 4% from the measured density (root mean square) in 45 oxide glasses and dense films.", "g_per_cm3": 2.68}, "thermal_conductivity": {"method": "Calculated by the harmonic theory of Allen and Feldman, in r²SCAN+rVV10 without spin, by our plane-wave PAW DFT code. That relaxed the cell's atoms again at its volume, to 0.003 eV/Å, and found its force constants by perturbation theory, at 500 eV and Γ. They were interpolated to 4×4×4 wavevectors, with the long-ranged forces of the Born charges. A mode's diffusivity sums its couplings to the others by the heat flux, and we gave that sum's delta function a Gaussian's standard deviation of 1.4 meV, which is four spacings of the lower half of the modes. The modes have Bose–Einstein statistics, and the structure is frozen at every temperature. Anharmonicity, the long free paths of sound waves, any electrons' heat and a film's interfaces are left out.", "known_error": "It usually reads low, and it failed its check on films. For about 55 bulk oxide glasses at room temperature, it gave a median 0.8 of the measured value, and 0.65 to 1.1 for eight in ten. About a quarter of those were measured as diffusivities, which we multiplied by our own heat capacities. For 19 oxide and nitride films the median was 0.8 too, but that range was 0.5 to 1.6, and it predicted the changes between one laboratory's films no better than assuming none. In–Zn and In–Ga–Zn oxides read 0.45 to 0.75, and no oxide of Hf or Zr could be checked. Other temperatures are nearly unchecked, and the cold values can be much lower still, as Si₃N₄'s was at 100 K.", "at_300_k_w_per_m_k": 0.809, "along_x_y_and_z_at_300_k_w_per_m_k": [0.844, 0.808, 0.775], "by_temperature_w_per_m_k": {"100 K": 0.427, "150 K": 0.577, "200 K": 0.68, "250 K": 0.753, "300 K": 0.809, "400 K": 0.887, "500 K": 0.936, "600 K": 0.969}}, "dielectric_response": {"method": "Perturbation theory in r²SCAN+rVV10 by our DFT code, on a shifted 2×2×2 mesh, with the ions' part from the harmonic modes at Γ. One soft mode can dominate that part in a cell.", "known_error": "These weren't themselves checked against measurements. In 356 oxide cells both constants were a median 2% above those of a method in VASP, whose static constant erred by about 25% against measured oxides. That one was 1.6 to 1.8 times too high for five of nine films with much La or Zr, and only 0.4 to 0.6 of the four highest measured constants, those of Nb₂O₅, SrTa₂O₆, LaLuO₃ and a bismuth borate.", "electronic_dielectric_constant": 2.68, "static_dielectric_constant": 5.96, "mean_born_charges_e": {"O": -1.8, "P": 3.44, "Si": 3.55, "Ti": 4.13, "Zr": 4.31}}, "run_times": ["r²SCAN+rVV10 relaxation, perturbation theory with a field and Allen–Feldman sums in our DFT code (101 atoms): 499 s on 16 vCPUs (AMD EPYC)."]}